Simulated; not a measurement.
{"formula": "PbCl2", "space_group": "Pnma", "property": "a calculation that gave no result", "of": {"calculation": "a search for hops corrected by DFT", "settings": {"ion": "Cl", "by": "interstitial", "directions": 1}}, "method": {"name": "a search for hops corrected by DFT, for the crystal as relaxed in r²SCAN+rVV10", "program": "UPET 0.3.1, and the DFT code"}, "notes": ["The remaining notes are on the crystal's structure and ground state.", "Without spin–orbit coupling, the gap in r²SCAN+rVV10 of a halide of Tl or Pb is typically about 10% too narrow.", "With spin–orbit coupling a gap in r²SCAN+rVV10 is usually too narrow, so it needn't be nearer the real one than the gap without."], "structure": {"cell": {"a": 7.564, "b": 4.52, "c": 9.05}, "sites": [["Pb", "4c", 0.2382, 0.25, 0.0966], ["Cl", "4c", 0.0207, 0.25, 0.8382], ["Cl", "4c", 0.1422, 0.25, 0.4247]], "relaxed_in": "r²SCAN+rVV10", "starting_structure": "a measured one from the Crystallography Open Database"}, "ground_state": {"method": "r²SCAN+rVV10", "program": "dft", "energy_above_hull_meV_per_atom": 0, "magnetic_order": "none"}, "notes_on_the_results": {"notes": ["No barrier is given for interstitial Cl, since one candidate hop's saddle wasn't reached or wasn't sought, and the learned potential's rough energy halfway along it, 0.07 eV in this supercell, leaves open that this hop gives a lower path, once 0.05 eV is allowed for that energy's error. The search ran in the learned potential PET-MAD, in a supercell of 48 atoms that repeats every 11.8 Å, with the crystal's lattice held. The interstitial is made by adding Cl⁻, against a uniform background charge. As the potential relaxes it, without DFT, the interstitial can rest in several forms. Form A is a pair of Cl atoms 3.00 Å apart that share one Cl1 site. Form B, which is 0.06 eV higher, is spread out, with 3 Cl atoms off their sites in place of 2, whose sites span 3.51 Å. Form C, which is 0.11 eV higher, is spread out, with 3 Cl atoms off their sites in place of 2, whose sites span 3.58 Å. In r²SCAN+rVV10, with the potential's correction for the cell's size, form A is the lowest, and form B is 0.07 eV higher and form C is 0.07 eV higher. Energies are counted from the interstitial's lowest form, and the potential's values, with the same correction for the cell's size, are in brackets. Those values, all of the potential's other figures below and the lengths of the hops come from structures that the potential relaxed and DFT didn't. The interstitial's hops calculated in r²SCAN+rVV10 are one from form C to form C, of 1.19 Å along b, with its saddle at 0.07 eV (0.11); one from form B to form C, in which 4 atoms move together, by 1.74, 1.45, 0.99 and 0.76 Å, at 0.08 eV (0.11); one from form B to form B, in which 5 atoms move together, by 2.41, 1.88, 1.74, 1.32 and 1.03 Å, at 0.08 eV (0.13). For the lowest interstitial, the form that is 0.07 eV higher, the form that is 0.07 eV higher, the saddle at 0.07 eV, the saddle at 0.08 eV and the saddle at 0.08 eV, DFT's energy is that of a structure which the potential relaxed and DFT didn't. The potential's own energies, on structures that it relaxed and DFT didn't, give 0.13 eV. Taken as they stand, DFT's give a path in the bc plane at 0.08 eV, which includes −0.08 eV for the cell's size, from structures that the potential relaxed and DFT didn't. That figure is at best an upper limit, and doesn't count as a value. In the supercell the potential has 0.21 eV for the saddle that limits its own easiest path, and on the same structures, with no atom moved, a second potential, PET-OMat, has 0.18 eV."]}, "run_times": {"this_calculation": ["The learned potential PET-MAD, relaxations and nudged elastic bands for an interstitial's hops, then single points of the smaller cell in PET-OMat (49 atoms, at least 15 paths, minima and saddles relaxed again with 289 atoms): 9.4 min on 16 vCPUs (AMD EPYC).", "The learned potential PET-MAD, finite-difference Hessian to precondition DFT's steps, 6 runs (49 atoms): 45 to 51 s each on 4 vCPUs (AMD EPYC), summing to 4.7 min.", "r²SCAN+rVV10 single point, 6 runs (49 atoms, 1 k-point, charged cell): 9 to 10 s each on 4 vCPUs (AMD EPYC), summing to 58 s.", "Together these used 2.9 vCPU-hours."]}}